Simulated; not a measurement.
{"property": "energy of a planar fault", "host": "Ge", "host_structure": "diamond-cubic", "fault": "intrinsic stacking fault on (1 1 1)", "series": ["The intrinsic stacking fault on (1 1 1) in diamond-cubic crystals", "Planar faults in diamond-cubic Ge"], "definition": "The energy is the excess over the perfect crystal, for each unit of the fault's area.", "method": "r²SCAN, with plane waves and PAW, in a periodic cell of 28 atoms with no vacuum, and one fault in its 46 Å. The stacking defines the structure, so none was searched for. The atoms and the cell relaxed along the normal, keeping the threefold symmetry. The plane waves faded out smoothly about a cutoff of 360 eV, with Gaussian smearing of 0.01 eV, and energies are taken to zero width. It was relaxed on 7×7×1 k-points, and its energy is on 12×12×1. The DFT code's search for lower electronic states ran on each final structure, and included magnetic ones. HSE06, PBEsol and LDA repeated it as single points on r²SCAN's structures, at 300, 300 and 300 eV. The structures were scaled by 1.000 for PBEsol and 0.991 for LDA, which brings the pure host to that functional's own volume. HSE06 took the coarser mesh, and its energies add r²SCAN's change from that to the finer one. TASK gave band edges alone. There is no spin–orbit coupling, and no vibration or temperature. Neighbours are listed out to 3.00 Å, or to 1.22 times the nearest one's distance if that is more.", "known_errors": "Against measured intrinsic, I2 and single Shockley faults in 20 semiconductors, the median error was 10% (6 mJ/m²) in r²SCAN, 11% in HSE06, 18% in PBEsol and 29% in LDA. r²SCAN missed by a factor of 1.7 to 4.6 in ZnO, where it was low, and in GaN, InN, BeO, ZnS and ZnSe, where it was high. Other stackings' energies weren't checked. Cells half as long again moved 14 faults' energies by 1.2 mJ/m² (0.5%) on average, and at most by 9 (2.5%).", "fault_energy_mJ_per_m2": {"r2SCAN": 77.8, "HSE06": 68.6, "PBEsol": 70.3, "LDA": 72.4}, "agreement": "The methods agree on the sign. They span 9.2, or 13% of their mean size.", "beyond_DFT": {"about": "The random-phase approximation on r²SCAN's orbitals, in the DFT code, for unrelaxed and evenly spaced layers in a cell of 16 atoms, on 9×9×2 k-points, at 570 eV with screening to 300. The estimate adds its difference from r²SCAN there to r²SCAN's relaxed energy. On 19 measured faults such estimates had a median error of 16% (4 mJ/m²), against about 10% for r²SCAN.", "in_that_cell_mJ_per_m2": {"r2SCAN": 80.0, "RPA": 72.7}, "RPA_estimate_mJ_per_m2": 70.6}, "band_edges": {"about": "These are one-electron levels of the repeated cell, with no exciton. Each shift is from the perfect crystal's edge, aligned by the atoms' potentials midway between faults, and a narrowing over the gap means that the bands overlap. r²SCAN looked for the edges at the crystal's valleys and along lines of the plane's zone, and the other functionals took its best k-points, which are in the cell's first two reciprocal vectors. A share is a level's within 4 Å of a fault's middle, where 21% of the atoms lie. A level that the fault binds weakly or repels depends on the faults' spacing. A shift away from the gap comes from the repetition, and a lone fault has none. Against 12 measured falls of an exciton's energy at stacking faults, HSE06's narrowing had a median error of 23% (0.03 eV). It was within 15% for six of seven faults in 4H-SiC and 78% too large for the (4,1) fault, and 31 to 52% too small in GaN, ZnO and GaAs. Other boundaries' levels weren't checked. Cells half as long again moved five narrowings by 0.02 eV (14%) on average, and more than doubled 3C-SiC's, which is polar.", "HSE06": {"perfect_gap_eV": 0.752, "narrowing_eV": 0.139, "last_filled_level": {"shift_eV": 0.037, "share_near_a_fault": 0.5, "k_in_the_plane": [0.0, 0.0]}, "first_empty_level": {"shift_eV": -0.103, "share_near_a_fault": 0.83, "k_in_the_plane": [0.0, 0.0]}}, "r2SCAN": {"perfect_gap_eV": 0.355, "narrowing_eV": 0.058, "last_filled_level": {"shift_eV": 0.043, "share_near_a_fault": 0.48, "k_in_the_plane": [0.0, 0.0]}, "first_empty_level": {"shift_eV": -0.015, "share_near_a_fault": 0.81, "k_in_the_plane": [0.0, 0.0]}}, "TASK": {"perfect_gap_eV": 0.812, "narrowing_eV": 0.12, "last_filled_level": {"shift_eV": 0.039, "share_near_a_fault": 0.45, "k_in_the_plane": [0.0, 0.0]}, "first_empty_level": {"shift_eV": -0.081, "share_near_a_fault": 0.84, "k_in_the_plane": [0.0, 0.0]}}, "agreement_on_the_narrowing": "The methods agree on the sign. They span 0.081, or 77% of their mean size."}, "at_the_fault_r2SCAN": {"energy_for_each_cell_of_the_plane_meV": 67.8, "area_of_that_cell_ang2": 13.95, "on_the_coarser_mesh_mJ_per_m2": 79.4, "expansion_along_the_normal_ang": 0.029, "before_relaxing_mJ_per_m2": 80.8, "layers_by_cubic_or_hexagonal_stacking": "cccccchhcccccc", "nearest_inequivalent_atoms": [{"element": "Ge", "height_ang": -3.71, "stacking": "cubic", "neighbours_ang": "4 Ge at 2.458", "bader_charge_e": 0.0}, {"element": "Ge", "height_ang": -2.89, "stacking": "hexagonal", "neighbours_ang": "3 Ge at 2.459, 1 Ge at 2.475", "bader_charge_e": 0.0}, {"element": "Ge", "height_ang": -0.41, "stacking": "hexagonal", "neighbours_ang": "3 Ge at 2.460, 1 Ge at 2.475", "bader_charge_e": 0.0}]}, "perfect_crystal_r2SCAN": {"space_group": "Fd-3m (227)", "unstrained_cell_to_which_the_indices_refer": {"a_ang": 5.677, "b_ang": 5.677, "c_ang": 5.677, "alpha": 90.0, "beta": 90.0, "gamma": 90.0}, "bulk_modulus_at_fixed_shape_and_sites_GPa": 72, "unstrained_gap_eV": 0.36, "atoms": [{"element": "Ge", "neighbours_ang": "4 Ge at 2.458", "bader_charge_e": 0.0}]}, "structure_r2SCAN": {"space_group": "P-3m1 (164)", "cell_ang": [[4.014, 0.0, 0.0], [2.007, 3.476, 0.0], [0.0, 0.0, 45.913]], "atoms_ang": ["Ge 0.000 0.000 -0.016", "Ge 0.000 0.000 2.443", "Ge 4.014 2.317 3.261", "Ge 4.014 2.317 5.720", "Ge 2.007 1.159 6.538", "Ge 2.007 1.159 8.997", "Ge 0.000 0.000 9.814", "Ge 0.000 0.000 12.273", "Ge 4.014 2.317 13.091", "Ge 4.014 2.317 15.549", "Ge 2.007 1.159 16.366", "Ge 2.007 1.159 18.823", "Ge 0.000 0.000 19.644", "Ge 0.000 0.000 22.120", "Ge 2.007 1.159 22.945", "Ge 2.007 1.159 25.420", "Ge 0.000 0.000 26.242", "Ge 0.000 0.000 28.698", "Ge 4.014 2.317 29.515", "Ge 4.014 2.317 31.974", "Ge 2.007 1.159 32.792", "Ge 2.007 1.159 35.251", "Ge 0.000 0.000 36.068", "Ge 0.000 0.000 38.527", "Ge 4.014 2.317 39.345", "Ge 4.014 2.317 41.804", "Ge 2.007 1.159 42.621", "Ge 2.007 1.159 45.080"]}, "run_times": ["r²SCAN relaxation of the perfect crystal, in the DFT code (2 atoms): 8 s on 8 vCPUs (AMD EPYC).", "r²SCAN relaxation of a fault, with single points of it and of the perfect crystal, in the DFT code (28 atoms): 125 s on 16 vCPUs (AMD EPYC).", "HSE06 single points on r²SCAN's structures, in the DFT code (28 atoms): 23 s on one H200.", "PBEsol search for the perfect crystal's volume, in the DFT code (2 atoms): 3 s on 8 vCPUs (AMD EPYC).", "PBEsol single points on r²SCAN's structures, in the DFT code (28 atoms): 60 s on 16 vCPUs (AMD EPYC).", "LDA search for the perfect crystal's volume, in the DFT code (2 atoms): 4 s on 8 vCPUs (AMD EPYC).", "LDA single points on r²SCAN's structures, in the DFT code (28 atoms): 53 s on 16 vCPUs (AMD EPYC).", "TASK single points on r²SCAN's structures, in the DFT code (28 atoms): 154 s on 16 vCPUs (AMD EPYC).", "r²SCAN single points with the RPA's energy, on short unrelaxed cells, in the DFT code (16 atoms): 48 s on one H200."]}